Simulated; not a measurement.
{"material": "amorphous Ta₀.₈Sc₀.₂O₁.₉₇N₀.₂₂ on 4H-SiC", "family": "amorphous insulators on GaN and silicon carbide", "design": {"channel": "4H-SiC", "host": "Ta", "guest": "Sc", "share": 0.2, "nitrogen": 0.1}, "what": "one periodic stack of amorphous Ta₀.₈Sc₀.₂O₁.₉₇N₀.₂₂ and 4H-SiC(0001), with two interfaces", "formula": "Sc6Ta24C120H24N8O69Si120", "method": "Quenched from the melt with the learned potential PET-MAD, and partly relaxed in r²SCAN with the channel's inner planes held. The barriers use this stack's line-up, HSE06 edges for the channel, and dielectric-dependent PBE0 edges for the vibrating glass. The channel is two mirrored halves, whose backs are capped with hydrogen and face each other across a gap.", "check_against_measurements": {"summary": "Barriers for holes were compared with 18 photoemission values from three groups, mostly of simple oxides on GaN. A change of insulator within one group's values was 0.63 eV off, against 1.03 eV for predicting no change, but among the metal oxides alone it was hardly better than predicting no change. Barriers for electrons failed the same check (1.6 eV off, no better than no change), and oxynitrides, the interface's own dipole and the other properties are unchecked.", "properties": {"barrier for holes": {"bar": "missed, with an error in a change of 0.63 eV, where 0.5 was allowed and predicting no change gives 1.03", "least_change_taken_as_resolved": "0.65 eV"}}, "failed": {"barrier for electrons": "an error in a change of 1.63 eV, against a bar of 0.50 and 1.60 for predicting no change"}}, "known_limit": "Against 12 measured cases on GaN and SiC, ten of this method's conduction edges were within about 0.8 eV, as often high as low. MgO's was about 3 eV too low, and that of an oxide of Al and Ti 1.5 eV too high. So a change in the barrier for electrons between insulators was no better than predicting none.", "caveats": ["By our own rule, a cell is partly crystallised if its cations' strongest Bragg peak is over half a perfect crystal's. Glassy ones have 0.15 to 0.4 of it, and some lie between.", "The hybrid's gaps of these glasses can miss those of real films by about 2 eV either way. Silica's is 9.9 eV against a measured 8.9 (Afanas'ev and Stesmans, 2000), and MgO's barriers on GaN are 2.3 eV for holes and 0.1 for electrons, against a measured 1.2 and 2.8 (Supardan and colleagues, 2019)."], "quench_ps": 13.8, "partly_crystallised": false, "strongest_bragg_peak_of_the_cations": 0.265, "barriers_ev": {"electrons": -0.064, "holes": 1.752}, "r2scan_gap_at_one_k_point_ev": 2.105, "largest_force_left_ev_angstrom": 0.096, "structure_from_learned_potential": {"lattice_angstrom": [[9.228, 5.328, 0.0], [-9.228, 5.328, 0.0], [0.0, 0.0, 45.372]], "sites_fractional": [["Si", 0.9969, 0.5013, 0.6054], ["Si", 0.1687, 0.8357, 0.6047], ["Si", 0.0066, 0.0022, 0.6061], ["Si", 0.1697, 0.3395, 0.6052], ["Si", 0.3331, 0.6652, 0.6051], ["Si", 0.3318, 0.1691, 0.6019], ["Si", 0.499, 0.5006, 0.6041], ["Si", 0.6683, 0.8385, 0.6047], ["Si", 0.5023, 0.0011, 0.604], ["Si", 0.6634, 0.3337, 0.6032], ["Si", 0.83, 0.6659, 0.6048], ["Si", 0.837, 0.1726, 0.6021], ["C", 0.1662, 0.6676, 0.5915], ["C", 0.3353, 0.0018, 0.5902], ["C", 0.1651, 0.1697, 0.5901], ["C", 0.3341, 0.5014, 0.5897], ["C", 0.4998, 0.834, 0.5906], ["C", 0.4989, 0.3347, 0.5893], ["C", 0.6661, 0.6699, 0.5904], ["C", 0.8381, 0.0034, 0.5912], ["C", 0.6674, 0.1681, 0.5896], ["C", 0.8314, 0.5008, 0.5902], ["C", 1.0, 0.8332, 0.5912], ["C", 0.0027, 0.3381, 0.5904], ["Si", 0.1663, 0.6666, 0.5493], ["Si", 0.3337, 0.9999, 0.5486], ["Si", 0.1658, 0.1672, 0.5487], ["Si", 0.3334, 0.5001, 0.5486], ["Si", 0.4997, 0.8329, 0.5489], ["Si", 0.4998, 0.3339, 0.5482], ["Si", 0.6663, 0.6673, 0.5489], ["Si", 0.8346, 0.0002, 0.549], ["Si", 0.6665, 0.1668, 0.5482], ["Si", 0.8332, 0.5004, 0.5488], ["Si", 0.9997, 0.8331, 0.5492], ["Si", 0.0009, 0.3345, 0.5487], ["C", 0.1667, 0.5, 0.5347], ["C", 0.3333, 0.8333, 0.5347], ["C", 0.1667, 1.0, 0.5347], ["C", 0.3333, 0.3333, 0.5347], ["C", 0.5, 0.6667, 0.5347], ["C", 0.5, 0.1667, 0.5347], ["C", 0.6667, 0.5, 0.5347], ["C", 0.8333, 0.8333, 0.5347], ["C", 0.6667, 1.0, 0.5347], ["C", 0.8333, 0.3333, 0.5347], ["C", 0.0, 0.6667, 0.5347], ["C", 0.0, 0.1667, 0.5347], ["Si", 0.1667, 0.5, 0.493], ["Si", 0.3333, 0.8333, 0.493], ["Si", 0.1667, 1.0, 0.493], ["Si", 0.3333, 0.3333, 0.493], ["Si", 0.5, 0.6667, 0.493], ["Si", 0.5, 0.1667, 0.493], ["Si", 0.6667, 0.5, 0.493], ["Si", 0.8333, 0.8333, 0.493], ["Si", 0.6667, 1.0, 0.493], ["Si", 0.8333, 0.3333, 0.493], ["Si", 0.0, 0.6667, 0.493], ["Si", 0.0, 0.1667, 0.493], ["C", 0.1667, 0.6667, 0.4791], ["C", 0.3333, 0.0, 0.4791], ["C", 0.1667, 0.1667, 0.4791], ["C", 0.3333, 0.5, 0.4791], ["C", 0.5, 0.8333, 0.4791], ["C", 0.5, 0.3333, 0.4791], ["C", 0.6667, 0.6667, 0.4791], ["C", 0.8333, 0.0, 0.4791], ["C", 0.6667, 0.1667, 0.4791], ["C", 0.8333, 0.5, 0.4791], ["C", 0.0, 0.8333, 0.4791], ["C", 0.0, 0.3333, 0.4791], ["Si", 0.1667, 0.6667, 0.4375], ["Si", 0.3333, 0.0, 0.4375], ["Si", 0.1667, 0.1667, 0.4375], ["Si", 0.3333, 0.5, 0.4375], ["Si", 0.5, 0.8333, 0.4375], ["Si", 0.5, 0.3333, 0.4375], ["Si", 0.6667, 0.6667, 0.4375], ["Si", 0.8333, 0.0, 0.4375], ["Si", 0.6667, 0.1667, 0.4375], ["Si", 0.8333, 0.5, 0.4375], ["Si", 0.0, 0.8333, 0.4375], ["Si", 0.0, 0.3333, 0.4375], ["C", 1.0, 0.5, 0.4238], ["C", 0.1667, 0.8333, 0.4238], ["C", 0.0, 0.0, 0.4238], ["C", 0.1667, 0.3333, 0.4238], ["C", 0.3333, 0.6667, 0.4238], ["C", 0.3333, 0.1667, 0.4238], ["C", 0.5, 0.5, 0.4238], ["C", 0.6667, 0.8333, 0.4238], ["C", 0.5, 1.0, 0.4238], ["C", 0.6667, 0.3333, 0.4238], ["C", 0.8333, 0.6667, 0.4238], ["C", 0.8333, 0.1667, 0.4238], ["Si", 1.0, 0.5, 0.382], ["Si", 0.1667, 0.8333, 0.382], ["Si", 0.0, 0.0, 0.382], ["Si", 0.1667, 0.3333, 0.382], ["Si", 0.3333, 0.6667, 0.382], ["Si", 0.3333, 0.1667, 0.382], ["Si", 0.5, 0.5, 0.382], ["Si", 0.6667, 0.8333, 0.382], ["Si", 0.5, 1.0, 0.382], ["Si", 0.6667, 0.3333, 0.382], ["Si", 0.8333, 0.6667, 0.382], ["Si", 0.8333, 0.1667, 0.382], ["C", 0.1667, 0.6667, 0.3681], ["C", 0.3333, 0.0, 0.3681], ["C", 0.1667, 0.1667, 0.3681], ["C", 0.3333, 0.5, 0.3681], ["C", 0.5, 0.8333, 0.3681], ["C", 0.5, 0.3333, 0.3681], ["C", 0.6667, 0.6667, 0.3681], ["C", 0.8333, 0.0, 0.3681], ["C", 0.6667, 0.1667, 0.3681], ["C", 0.8333, 0.5, 0.3681], ["C", 0.0, 0.8333, 0.3681], ["C", 0.0, 0.3333, 0.3681], ["H", 0.1667, 0.6667, 0.3445], ["H", 0.3333, 0.0, 0.3445], ["H", 0.1667, 0.1667, 0.3445], ["H", 0.3333, 0.5, 0.3445], ["H", 0.5, 0.8333, 0.3445], ["H", 0.5, 0.3333, 0.3445], ["H", 0.6667, 0.6667, 0.3445], ["H", 0.8333, 0.0, 0.3445], ["H", 0.6667, 0.1667, 0.3445], ["H", 0.8333, 0.5, 0.3445], ["H", 0.0, 0.8333, 0.3445], ["H", 0.0, 0.3333, 0.3445], ["Si", 0.9963, 0.5013, 0.9996], ["Si", 0.1617, 0.8339, 0.9995], ["Si", 0.0018, 0.0038, 0.9985], ["Si", 0.1645, 0.3347, 0.0005], ["Si", 0.3285, 0.6688, 0.0015], ["Si", 0.331, 0.1678, 0.9986], ["Si", 0.501, 0.5085, 0.9997], ["Si", 0.6672, 0.8389, 0.0002], ["Si", 0.4986, 0.0018, 0.0012], ["Si", 0.6638, 0.3364, 0.9986], ["Si", 0.8339, 0.6701, 0.0011], ["Si", 0.8307, 0.1697, 0.0009], ["C", 0.1625, 0.6683, 0.014], ["C", 0.3302, 0.0, 0.0133], ["C", 0.1665, 0.17, 0.0137], ["C", 0.3318, 0.5022, 0.014], ["C", 0.4984, 0.8338, 0.0144], ["C", 0.4985, 0.3378, 0.0123], ["C", 0.6678, 0.6721, 0.0138], ["C", 0.8338, 0.0034, 0.0134], ["C", 0.6646, 0.1711, 0.0142], ["C", 0.8304, 0.5003, 0.0136], ["C", 0.9993, 0.8365, 0.0143], ["C", 0.9983, 0.3359, 0.0138], ["Si", 0.1657, 0.6672, 0.0556], ["Si", 0.3322, 0.9997, 0.0551], ["Si", 0.1666, 0.1671, 0.0551], ["Si", 0.3332, 0.5, 0.0556], ["Si", 0.4998, 0.8333, 0.0558], ["Si", 0.4997, 0.3341, 0.0547], ["Si", 0.667, 0.6678, 0.0555], ["Si", 0.8337, 0.0003, 0.0552], ["Si", 0.6664, 0.168, 0.0555], ["Si", 0.8327, 0.4995, 0.0553], ["Si", 0.0002, 0.8342, 0.0555], ["Si", 0.9997, 0.3337, 0.0555], ["C", 0.1667, 0.5, 0.0692], ["C", 0.3333, 0.8333, 0.0692], ["C", 0.1667, 1.0, 0.0692], ["C", 0.3333, 0.3333, 0.0692], ["C", 0.5, 0.6667, 0.0692], ["C", 0.5, 0.1667, 0.0692], ["C", 0.6667, 0.5, 0.0692], ["C", 0.8333, 0.8333, 0.0692], ["C", 0.6667, 1.0, 0.0692], ["C", 0.8333, 0.3333, 0.0692], ["C", 0.0, 0.6667, 0.0692], ["C", 0.0, 0.1667, 0.0692], ["Si", 0.1667, 0.5, 0.111], ["Si", 0.3333, 0.8333, 0.111], ["Si", 0.1667, 1.0, 0.111], ["Si", 0.3333, 0.3333, 0.111], ["Si", 0.5, 0.6667, 0.111], ["Si", 0.5, 0.1667, 0.111], ["Si", 0.6667, 0.5, 0.111], ["Si", 0.8333, 0.8333, 0.111], ["Si", 0.6667, 1.0, 0.111], ["Si", 0.8333, 0.3333, 0.111], ["Si", 0.0, 0.6667, 0.111], ["Si", 0.0, 0.1667, 0.111], ["C", 0.1667, 0.6667, 0.1249], ["C", 0.3333, 0.0, 0.1249], ["C", 0.1667, 0.1667, 0.1249], ["C", 0.3333, 0.5, 0.1249], ["C", 0.5, 0.8333, 0.1249], ["C", 0.5, 0.3333, 0.1249], ["C", 0.6667, 0.6667, 0.1249], ["C", 0.8333, 0.0, 0.1249], ["C", 0.6667, 0.1667, 0.1249], ["C", 0.8333, 0.5, 0.1249], ["C", 0.0, 0.8333, 0.1249], ["C", 0.0, 0.3333, 0.1249], ["Si", 0.1667, 0.6667, 0.1665], ["Si", 0.3333, 0.0, 0.1665], ["Si", 0.1667, 0.1667, 0.1665], ["Si", 0.3333, 0.5, 0.1665], ["Si", 0.5, 0.8333, 0.1665], ["Si", 0.5, 0.3333, 0.1665], ["Si", 0.6667, 0.6667, 0.1665], ["Si", 0.8333, 0.0, 0.1665], ["Si", 0.6667, 0.1667, 0.1665], ["Si", 0.8333, 0.5, 0.1665], ["Si", 0.0, 0.8333, 0.1665], ["Si", 0.0, 0.3333, 0.1665], ["C", 1.0, 0.5, 0.1802], ["C", 0.1667, 0.8333, 0.1802], ["C", 0.0, 0.0, 0.1802], ["C", 0.1667, 0.3333, 0.1802], ["C", 0.3333, 0.6667, 0.1802], ["C", 0.3333, 0.1667, 0.1802], ["C", 0.5, 0.5, 0.1802], ["C", 0.6667, 0.8333, 0.1802], ["C", 0.5, 1.0, 0.1802], ["C", 0.6667, 0.3333, 0.1802], ["C", 0.8333, 0.6667, 0.1802], ["C", 0.8333, 0.1667, 0.1802], ["Si", 1.0, 0.5, 0.222], ["Si", 0.1667, 0.8333, 0.222], ["Si", 0.0, 0.0, 0.222], ["Si", 0.1667, 0.3333, 0.222], ["Si", 0.3333, 0.6667, 0.222], ["Si", 0.3333, 0.1667, 0.222], ["Si", 0.5, 0.5, 0.222], ["Si", 0.6667, 0.8333, 0.222], ["Si", 0.5, 1.0, 0.222], ["Si", 0.6667, 0.3333, 0.222], ["Si", 0.8333, 0.6667, 0.222], ["Si", 0.8333, 0.1667, 0.222], ["C", 0.1667, 0.6667, 0.2359], ["C", 0.3333, 0.0, 0.2359], ["C", 0.1667, 0.1667, 0.2359], ["C", 0.3333, 0.5, 0.2359], ["C", 0.5, 0.8333, 0.2359], ["C", 0.5, 0.3333, 0.2359], ["C", 0.6667, 0.6667, 0.2359], ["C", 0.8333, 0.0, 0.2359], ["C", 0.6667, 0.1667, 0.2359], ["C", 0.8333, 0.5, 0.2359], ["C", 0.0, 0.8333, 0.2359], ["C", 0.0, 0.3333, 0.2359], ["H", 0.1667, 0.6667, 0.2595], ["H", 0.3333, 0.0, 0.2595], ["H", 0.1667, 0.1667, 0.2595], ["H", 0.3333, 0.5, 0.2595], ["H", 0.5, 0.8333, 0.2595], ["H", 0.5, 0.3333, 0.2595], ["H", 0.6667, 0.6667, 0.2595], ["H", 0.8333, 0.0, 0.2595], ["H", 0.6667, 0.1667, 0.2595], ["H", 0.8333, 0.5, 0.2595], ["H", 0.0, 0.8333, 0.2595], ["H", 0.0, 0.3333, 0.2595], ["O", 0.099, 0.617, 0.9094], ["Ta", 0.4783, 0.6807, 0.9412], ["O", 0.8727, 0.6762, 0.747], ["Sc", 0.2796, 0.327, 0.892], ["N", 0.3418, 0.3576, 0.6901], ["O", 0.5118, 0.5459, 0.9641], ["O", 0.3867, 0.6371, 0.8139], ["Ta", 0.1786, 0.9925, 0.6685], ["O", 0.6496, 0.5024, 0.8326], ["O", 0.47, 0.4752, 0.7961], ["Ta", 0.6989, 0.5561, 0.7258], ["O", 0.2972, 0.9618, 0.9054], ["O", 0.6048, 0.8189, 0.778], ["N", 0.3189, 0.6596, 0.9629], ["O", 0.1396, 0.8211, 0.9627], ["O", 0.5523, 0.5781, 0.7411], ["O", 0.7833, 0.5412, 0.9131], ["Ta", 0.8128, 0.0625, 0.8698], ["N", 0.4987, 0.4962, 0.6422], ["Ta", 0.7069, 0.2361, 0.7295], ["Sc", 0.8139, 0.4024, 0.6683], ["Sc", 0.0524, 0.9327, 0.8715], ["O", 0.0361, 0.0053, 0.6419], ["O", 0.4254, 0.18, 0.8018], ["O", 0.6495, 0.3267, 0.6392], ["Ta", 0.4652, 0.6214, 0.7735], ["N", 0.6019, 0.1388, 0.9126], ["Ta", 0.7499, 0.0168, 0.7698], ["Ta", 0.4448, 0.959, 0.886], ["O", 0.6051, 0.0626, 0.7521], ["Ta", 0.6557, 0.6819, 0.6627], ["Ta", 0.5521, 0.2753, 0.8356], ["O", 0.8322, 0.1786, 0.6392], ["O", 0.8149, 0.0314, 0.694], ["O", 0.1513, 0.1194, 0.8971], ["Ta", 0.1704, 0.5638, 0.873], ["Sc", 0.1968, 0.6285, 0.7964], ["O", 0.8686, 0.2159, 0.7436], ["O", 0.2864, 0.5747, 0.7587], ["O", 0.8164, 0.1641, 0.9649], ["O", 0.1666, 0.9607, 0.7618], ["N", 0.6783, 0.854, 0.6433], ["O", 0.0774, 0.5399, 0.8367], ["O", 0.1471, 0.9852, 0.8308], ["O", 0.1279, 0.6745, 0.7495], ["O", 0.6594, 0.3404, 0.9619], ["Ta", 0.6916, 0.0416, 0.6637], ["O", 0.9748, 0.4901, 0.6409], ["O", 0.1835, 0.8599, 0.6405], ["O", 0.1123, 0.8221, 0.6969], ["O", 0.0155, 0.0063, 0.9634], ["O", 0.2836, 0.8422, 0.8029], ["Ta", 0.0686, 0.7974, 0.7364], ["O", 0.5149, 0.0024, 0.9659], ["O", 0.4593, 0.0969, 0.8562], ["N", 0.6737, 0.1829, 0.6899], ["O", 0.3172, 0.7559, 0.871], ["O", 0.0858, 0.0405, 0.7012], ["O", 0.9199, 0.2528, 0.8563], ["O", 0.398, 0.3335, 0.8518], ["Ta", 0.7391, 0.5783, 0.871], ["O", 0.4549, 0.3296, 0.9134], ["Ta", 0.4568, 0.31, 0.6694], ["O", 0.1178, 0.2956, 0.7329], ["O", 0.6531, 0.3706, 0.7439], ["O", 0.6673, 0.3653, 0.8746], ["O", 0.7694, 0.7137, 0.6978], ["Ta", 0.6686, 0.0376, 0.9382], ["O", 0.0291, 0.438, 0.78], ["O", 0.8441, 0.6667, 0.9652], ["O", 0.5985, 0.6429, 0.869], ["O", 0.8257, 0.1131, 0.8039], ["O", 0.1853, 0.5215, 0.7003], ["Ta", 0.2579, 0.9981, 0.7997], ["O", 0.4943, 0.6566, 0.6864], ["O", 0.1587, 0.3498, 0.964], ["O", 0.0073, 0.829, 0.9133], ["O", 0.2859, 0.4796, 0.8599], ["O", 0.5249, 0.0038, 0.6401], ["O", 0.3231, 0.17, 0.638], ["O", 0.8092, 0.6589, 0.6407], ["Ta", 0.6203, 0.3279, 0.9202], ["O", 0.9025, 0.4297, 0.7153], ["O", 0.7146, 0.2986, 0.8171], ["O", 0.1037, 0.3891, 0.9019], ["Sc", 0.9088, 0.3237, 0.8167], ["O", 0.3584, 0.5387, 0.9147], ["O", 0.3246, 0.1562, 0.9634], ["Ta", 0.9728, 0.0999, 0.7207], ["Ta", 0.3086, 0.5057, 0.671], ["O", 0.9207, 0.7055, 0.8604], ["O", 0.6499, 0.4417, 0.6891], ["Ta", 0.9786, 0.674, 0.9369], ["O", 0.8893, 0.951, 0.8577], ["O", 0.3629, 0.1078, 0.686], ["O", 0.6185, 0.974, 0.8614], ["O", 0.3299, 0.651, 0.6405], ["O", 0.6561, 0.8449, 0.9633], ["O", 0.8165, 0.0513, 0.9109], ["O", 0.5184, 0.854, 0.9166], ["Sc", 0.1717, 0.0229, 0.9357], ["Ta", 0.4621, 0.5258, 0.8374], ["N", 0.8918, 0.9792, 0.7531], ["Ta", 0.0732, 0.4454, 0.7363], ["Ta", 0.1482, 0.4887, 0.9397], ["N", 0.0035, 0.5107, 0.9613], ["O", 0.1801, 0.3593, 0.6409]]}, "structure_after_r2scan": {"lattice_angstrom": [[9.228, 5.328, 0.0], [-9.228, 5.328, 0.0], [0.0, 0.0, 45.372]], "sites_fractional": [["Si", 0.9971, 0.4995, 0.6055], ["Si", 0.1697, 0.8339, 0.6038], ["Si", 0.0086, 0.0009, 0.6061], ["Si", 0.1711, 0.3377, 0.6051], ["Si", 0.3341, 0.6637, 0.6048], ["Si", 0.3329, 0.1671, 0.602], ["Si", 0.5003, 0.4988, 0.6038], ["Si", 0.6684, 0.8359, 0.6039], ["Si", 0.5026, 0.9989, 0.6033], ["Si", 0.6645, 0.3319, 0.6031], ["Si", 0.832, 0.6661, 0.6039], ["Si", 0.8362, 0.1708, 0.6026], ["C", 0.1667, 0.6655, 0.5915], ["C", 0.3361, 0.0006, 0.59], ["C", 0.1667, 0.1685, 0.5903], ["C", 0.3352, 0.4999, 0.5897], ["C", 0.5, 0.8321, 0.5901], ["C", 0.4998, 0.3329, 0.5895], ["C", 0.6667, 0.6681, 0.59], ["C", 0.8392, 0.0029, 0.5917], ["C", 0.6681, 0.1669, 0.5895], ["C", 0.8322, 0.4997, 0.5902], ["C", 0.0015, 0.8328, 0.5908], ["C", 0.0028, 0.3358, 0.5909], ["Si", 0.1663, 0.6661, 0.5492], ["Si", 0.334, 0.9999, 0.5484], ["Si", 0.166, 0.1671, 0.5487], ["Si", 0.3337, 0.4998, 0.5486], ["Si", 0.4997, 0.8325, 0.5486], ["Si", 0.4999, 0.3335, 0.5482], ["Si", 0.6661, 0.6668, 0.5485], ["Si", 0.835, 0.0005, 0.549], ["Si", 0.6668, 0.1667, 0.5482], ["Si", 0.8332, 0.5001, 0.5487], ["Si", 0.0001, 0.8332, 0.549], ["Si", 0.0008, 0.334, 0.5489], ["C", 0.1667, 0.5, 0.5347], ["C", 0.3333, 0.8333, 0.5347], ["C", 0.1667, 1.0, 0.5347], ["C", 0.3333, 0.3333, 0.5347], ["C", 0.5, 0.6667, 0.5347], ["C", 0.5, 0.1667, 0.5347], ["C", 0.6667, 0.5, 0.5347], ["C", 0.8333, 0.8333, 0.5347], ["C", 0.6667, 1.0, 0.5347], ["C", 0.8333, 0.3333, 0.5347], ["C", 0.0, 0.6667, 0.5347], ["C", 0.0, 0.1667, 0.5347], ["Si", 0.1667, 0.5, 0.493], ["Si", 0.3333, 0.8333, 0.493], ["Si", 0.1667, 1.0, 0.493], ["Si", 0.3333, 0.3333, 0.493], ["Si", 0.5, 0.6667, 0.493], ["Si", 0.5, 0.1667, 0.493], ["Si", 0.6667, 0.5, 0.493], ["Si", 0.8333, 0.8333, 0.493], ["Si", 0.6667, 1.0, 0.493], ["Si", 0.8333, 0.3333, 0.493], ["Si", 0.0, 0.6667, 0.493], ["Si", 0.0, 0.1667, 0.493], ["C", 0.1667, 0.6667, 0.4791], ["C", 0.3333, 0.0, 0.4791], ["C", 0.1667, 0.1667, 0.4791], ["C", 0.3333, 0.5, 0.4791], ["C", 0.5, 0.8333, 0.4791], ["C", 0.5, 0.3333, 0.4791], ["C", 0.6667, 0.6667, 0.4791], ["C", 0.8333, 0.0, 0.4791], ["C", 0.6667, 0.1667, 0.4791], ["C", 0.8333, 0.5, 0.4791], ["C", 0.0, 0.8333, 0.4791], ["C", 0.0, 0.3333, 0.4791], ["Si", 0.1667, 0.6667, 0.4375], ["Si", 0.3333, 0.0, 0.4375], ["Si", 0.1667, 0.1667, 0.4375], ["Si", 0.3333, 0.5, 0.4375], ["Si", 0.5, 0.8333, 0.4375], ["Si", 0.5, 0.3333, 0.4375], ["Si", 0.6667, 0.6667, 0.4375], ["Si", 0.8333, 0.0, 0.4375], ["Si", 0.6667, 0.1667, 0.4375], ["Si", 0.8333, 0.5, 0.4375], ["Si", 0.0, 0.8333, 0.4375], ["Si", 0.0, 0.3333, 0.4375], ["C", 1.0, 0.5, 0.4238], ["C", 0.1667, 0.8333, 0.4238], ["C", 0.0, 0.0, 0.4238], ["C", 0.1667, 0.3333, 0.4238], ["C", 0.3333, 0.6667, 0.4238], ["C", 0.3333, 0.1667, 0.4238], ["C", 0.5, 0.5, 0.4238], ["C", 0.6667, 0.8333, 0.4238], ["C", 0.5, 1.0, 0.4238], ["C", 0.6667, 0.3333, 0.4238], ["C", 0.8333, 0.6667, 0.4238], ["C", 0.8333, 0.1667, 0.4238], ["Si", 1.0, 0.5, 0.382], ["Si", 0.1667, 0.8333, 0.382], ["Si", 0.0, 0.0, 0.382], ["Si", 0.1667, 0.3333, 0.382], ["Si", 0.3333, 0.6667, 0.382], ["Si", 0.3333, 0.1667, 0.382], ["Si", 0.5, 0.5, 0.382], ["Si", 0.6667, 0.8333, 0.382], ["Si", 0.5, 1.0, 0.382], ["Si", 0.6667, 0.3333, 0.382], ["Si", 0.8333, 0.6667, 0.382], ["Si", 0.8333, 0.1667, 0.382], ["C", 0.1667, 0.6667, 0.3681], ["C", 0.3333, 0.0, 0.3681], ["C", 0.1667, 0.1667, 0.3681], ["C", 0.3333, 0.5, 0.3681], ["C", 0.5, 0.8333, 0.3681], ["C", 0.5, 0.3333, 0.3681], ["C", 0.6667, 0.6667, 0.3681], ["C", 0.8333, 0.0, 0.3681], ["C", 0.6667, 0.1667, 0.3681], ["C", 0.8333, 0.5, 0.3681], ["C", 0.0, 0.8333, 0.3681], ["C", 0.0, 0.3333, 0.3681], ["H", 0.1667, 0.6667, 0.3445], ["H", 0.3333, 0.0, 0.3445], ["H", 0.1667, 0.1667, 0.3445], ["H", 0.3333, 0.5, 0.3445], ["H", 0.5, 0.8333, 0.3445], ["H", 0.5, 0.3333, 0.3445], ["H", 0.6667, 0.6667, 0.3445], ["H", 0.8333, 0.0, 0.3445], ["H", 0.6667, 0.1667, 0.3445], ["H", 0.8333, 0.5, 0.3445], ["H", 0.0, 0.8333, 0.3445], ["H", 0.0, 0.3333, 0.3445], ["Si", 0.9974, 0.4977, 0.9998], ["Si", 0.1626, 0.8309, 0.9996], ["Si", 0.9995, 0.9998, 0.9993], ["Si", 0.1642, 0.3305, 0.0009], ["Si", 0.3291, 0.6647, 0.0015], ["Si", 0.3298, 0.1635, 0.9984], ["Si", 0.5009, 0.5035, 0.9999], ["Si", 0.6666, 0.8348, 0.0006], ["Si", 0.4989, 0.9983, 0.001], ["Si", 0.6638, 0.3321, 0.9984], ["Si", 0.8346, 0.6662, 0.0008], ["Si", 0.8303, 0.1658, 0.0009], ["C", 0.1635, 0.6656, 0.0139], ["C", 0.3309, 0.9974, 0.0131], ["C", 0.1658, 0.1661, 0.0137], ["C", 0.332, 0.4984, 0.014], ["C", 0.4981, 0.8307, 0.0144], ["C", 0.498, 0.3335, 0.012], ["C", 0.6683, 0.6683, 0.0136], ["C", 0.8326, 1.0, 0.0136], ["C", 0.6646, 0.1677, 0.014], ["C", 0.8305, 0.4969, 0.0134], ["C", 0.9992, 0.8333, 0.0142], ["C", 0.9978, 0.3319, 0.0138], ["Si", 0.166, 0.6667, 0.0555], ["Si", 0.3324, 0.9993, 0.0551], ["Si", 0.1666, 0.1665, 0.0552], ["Si", 0.3332, 0.4994, 0.0556], ["Si", 0.4995, 0.8327, 0.0558], ["Si", 0.4995, 0.3332, 0.0547], ["Si", 0.6672, 0.6672, 0.0555], ["Si", 0.8333, 0.9998, 0.0554], ["Si", 0.6663, 0.1674, 0.0554], ["Si", 0.8326, 0.4988, 0.0552], ["Si", 0.0001, 0.8335, 0.0554], ["Si", 0.9993, 0.333, 0.0555], ["C", 0.1667, 0.5, 0.0692], ["C", 0.3333, 0.8333, 0.0692], ["C", 0.1667, 1.0, 0.0692], ["C", 0.3333, 0.3333, 0.0692], ["C", 0.5, 0.6667, 0.0692], ["C", 0.5, 0.1667, 0.0692], ["C", 0.6667, 0.5, 0.0692], ["C", 0.8333, 0.8333, 0.0692], ["C", 0.6667, 1.0, 0.0692], ["C", 0.8333, 0.3333, 0.0692], ["C", 0.0, 0.6667, 0.0692], ["C", 0.0, 0.1667, 0.0692], ["Si", 0.1667, 0.5, 0.111], ["Si", 0.3333, 0.8333, 0.111], ["Si", 0.1667, 1.0, 0.111], ["Si", 0.3333, 0.3333, 0.111], ["Si", 0.5, 0.6667, 0.111], ["Si", 0.5, 0.1667, 0.111], ["Si", 0.6667, 0.5, 0.111], ["Si", 0.8333, 0.8333, 0.111], ["Si", 0.6667, 1.0, 0.111], ["Si", 0.8333, 0.3333, 0.111], ["Si", 0.0, 0.6667, 0.111], ["Si", 0.0, 0.1667, 0.111], ["C", 0.1667, 0.6667, 0.1249], ["C", 0.3333, 0.0, 0.1249], ["C", 0.1667, 0.1667, 0.1249], ["C", 0.3333, 0.5, 0.1249], ["C", 0.5, 0.8333, 0.1249], ["C", 0.5, 0.3333, 0.1249], ["C", 0.6667, 0.6667, 0.1249], ["C", 0.8333, 0.0, 0.1249], ["C", 0.6667, 0.1667, 0.1249], ["C", 0.8333, 0.5, 0.1249], ["C", 0.0, 0.8333, 0.1249], ["C", 0.0, 0.3333, 0.1249], ["Si", 0.1667, 0.6667, 0.1665], ["Si", 0.3333, 0.0, 0.1665], ["Si", 0.1667, 0.1667, 0.1665], ["Si", 0.3333, 0.5, 0.1665], ["Si", 0.5, 0.8333, 0.1665], ["Si", 0.5, 0.3333, 0.1665], ["Si", 0.6667, 0.6667, 0.1665], ["Si", 0.8333, 0.0, 0.1665], ["Si", 0.6667, 0.1667, 0.1665], ["Si", 0.8333, 0.5, 0.1665], ["Si", 0.0, 0.8333, 0.1665], ["Si", 0.0, 0.3333, 0.1665], ["C", 1.0, 0.5, 0.1802], ["C", 0.1667, 0.8333, 0.1802], ["C", 0.0, 0.0, 0.1802], ["C", 0.1667, 0.3333, 0.1802], ["C", 0.3333, 0.6667, 0.1802], ["C", 0.3333, 0.1667, 0.1802], ["C", 0.5, 0.5, 0.1802], ["C", 0.6667, 0.8333, 0.1802], ["C", 0.5, 1.0, 0.1802], ["C", 0.6667, 0.3333, 0.1802], ["C", 0.8333, 0.6667, 0.1802], ["C", 0.8333, 0.1667, 0.1802], ["Si", 1.0, 0.5, 0.222], ["Si", 0.1667, 0.8333, 0.222], ["Si", 0.0, 0.0, 0.222], ["Si", 0.1667, 0.3333, 0.222], ["Si", 0.3333, 0.6667, 0.222], ["Si", 0.3333, 0.1667, 0.222], ["Si", 0.5, 0.5, 0.222], ["Si", 0.6667, 0.8333, 0.222], ["Si", 0.5, 1.0, 0.222], ["Si", 0.6667, 0.3333, 0.222], ["Si", 0.8333, 0.6667, 0.222], ["Si", 0.8333, 0.1667, 0.222], ["C", 0.1667, 0.6667, 0.2359], ["C", 0.3333, 0.0, 0.2359], ["C", 0.1667, 0.1667, 0.2359], ["C", 0.3333, 0.5, 0.2359], ["C", 0.5, 0.8333, 0.2359], ["C", 0.5, 0.3333, 0.2359], ["C", 0.6667, 0.6667, 0.2359], ["C", 0.8333, 0.0, 0.2359], ["C", 0.6667, 0.1667, 0.2359], ["C", 0.8333, 0.5, 0.2359], ["C", 0.0, 0.8333, 0.2359], ["C", 0.0, 0.3333, 0.2359], ["H", 0.1667, 0.6667, 0.2595], ["H", 0.3333, 0.0, 0.2595], ["H", 0.1667, 0.1667, 0.2595], ["H", 0.3333, 0.5, 0.2595], ["H", 0.5, 0.8333, 0.2595], ["H", 0.5, 0.3333, 0.2595], ["H", 0.6667, 0.6667, 0.2595], ["H", 0.8333, 0.0, 0.2595], ["H", 0.6667, 0.1667, 0.2595], ["H", 0.8333, 0.5, 0.2595], ["H", 0.0, 0.8333, 0.2595], ["H", 0.0, 0.3333, 0.2595], ["O", 0.107, 0.6048, 0.9092], ["Ta", 0.4812, 0.6714, 0.9411], ["O", 0.898, 0.6655, 0.7428], ["Sc", 0.2849, 0.311, 0.8923], ["N", 0.3559, 0.3575, 0.6902], ["O", 0.5122, 0.5371, 0.964], ["O", 0.3919, 0.6092, 0.814], ["Ta", 0.183, 0.9847, 0.6677], ["O", 0.6691, 0.4926, 0.8327], ["O", 0.4875, 0.4566, 0.7971], ["Ta", 0.7161, 0.5435, 0.725], ["O", 0.286, 0.9361, 0.8926], ["O", 0.6002, 0.7946, 0.7782], ["N", 0.3215, 0.6503, 0.9627], ["O", 0.1427, 0.8182, 0.9627], ["O", 0.5699, 0.5625, 0.7417], ["O", 0.7949, 0.5281, 0.9134], ["Ta", 0.8241, 0.0353, 0.8698], ["N", 0.5035, 0.4939, 0.6423], ["Ta", 0.7033, 0.2097, 0.7318], ["Sc", 0.8171, 0.3692, 0.6676], ["Sc", 0.0851, 0.9156, 0.8718], ["O", 0.0399, 0.0016, 0.6422], ["O", 0.4462, 0.1667, 0.8007], ["O", 0.6511, 0.3213, 0.6392], ["Ta", 0.4742, 0.5959, 0.7735], ["N", 0.5966, 0.1221, 0.9119], ["Ta", 0.7477, 0.9937, 0.7709], ["Ta", 0.4574, 0.9447, 0.8836], ["O", 0.5962, 0.0427, 0.7555], ["Ta", 0.6612, 0.6785, 0.6621], ["Ta", 0.5712, 0.2658, 0.8339], ["O", 0.8249, 0.1767, 0.6404], ["O", 0.8176, 0.0121, 0.6921], ["O", 0.1582, 0.1061, 0.8977], ["Ta", 0.1833, 0.5468, 0.8729], ["Sc", 0.2065, 0.607, 0.7957], ["O", 0.8546, 0.1724, 0.7443], ["O", 0.2949, 0.5453, 0.7585], ["O", 0.8161, 0.1576, 0.9646], ["O", 0.186, 0.9479, 0.7616], ["N", 0.679, 0.8483, 0.6423], ["O", 0.091, 0.5161, 0.8362], ["O", 0.1644, 0.972, 0.8293], ["O", 0.1473, 0.6624, 0.7483], ["O", 0.6604, 0.3306, 0.9616], ["Ta", 0.6839, 0.0244, 0.6635], ["O", 0.9737, 0.485, 0.641], ["O", 0.1848, 0.8534, 0.6398], ["O", 0.1454, 0.8138, 0.6953], ["O", 0.0057, 0.9997, 0.9639], ["O", 0.2963, 0.8213, 0.8029], ["Ta", 0.0955, 0.791, 0.7342], ["O", 0.5152, 0.9959, 0.9656], ["O", 0.4906, 0.0861, 0.8532], ["N", 0.6642, 0.1534, 0.6919], ["O", 0.333, 0.7343, 0.8698], ["O", 0.079, 0.0018, 0.7029], ["O", 0.9342, 0.2249, 0.8563], ["O", 0.4126, 0.316, 0.8515], ["Ta", 0.7598, 0.5691, 0.8705], ["O", 0.4623, 0.3233, 0.9136], ["Ta", 0.4663, 0.3017, 0.67], ["O", 0.1085, 0.271, 0.7301], ["O", 0.6712, 0.3615, 0.7447], ["O", 0.6777, 0.3544, 0.875], ["O", 0.7687, 0.699, 0.6972], ["Ta", 0.6697, 0.027, 0.9383], ["O", 0.037, 0.4182, 0.7787], ["O", 0.8479, 0.661, 0.9648], ["O", 0.61, 0.6242, 0.8699], ["O", 0.8331, 0.0865, 0.805], ["O", 0.1988, 0.5169, 0.6999], ["Ta", 0.2784, 0.9817, 0.7992], ["O", 0.5018, 0.6593, 0.6861], ["O", 0.1581, 0.341, 0.9643], ["O", 0.0127, 0.8169, 0.9136], ["O", 0.2924, 0.4547, 0.8597], ["O", 0.5247, 0.9988, 0.6394], ["O", 0.3264, 0.1644, 0.6384], ["O", 0.8141, 0.6647, 0.6397], ["Ta", 0.6245, 0.3159, 0.9197], ["O", 0.9099, 0.3967, 0.7147], ["O", 0.7389, 0.2927, 0.817], ["O", 0.1094, 0.3739, 0.9023], ["Sc", 0.9252, 0.3005, 0.8167], ["O", 0.358, 0.5354, 0.9139], ["O", 0.3179, 0.1477, 0.963], ["Ta", 0.9644, 0.0694, 0.7205], ["Ta", 0.3224, 0.5034, 0.6699], ["O", 0.9456, 0.6853, 0.8605], ["O", 0.6628, 0.424, 0.6893], ["Ta", 0.9814, 0.6605, 0.9372], ["O", 0.9039, 0.9226, 0.861], ["O", 0.3665, 0.103, 0.6862], ["O", 0.6284, 0.947, 0.8611], ["O", 0.3347, 0.6486, 0.6403], ["O", 0.6552, 0.8388, 0.9634], ["O", 0.8165, 0.0371, 0.9111], ["O", 0.5197, 0.8441, 0.9165], ["Sc", 0.1555, 0.0104, 0.9377], ["Ta", 0.4746, 0.5085, 0.8382], ["N", 0.8811, 0.947, 0.7526], ["Ta", 0.0872, 0.4342, 0.7344], ["Ta", 0.1521, 0.4807, 0.9395], ["N", 0.0079, 0.5051, 0.9614], ["O", 0.1852, 0.3556, 0.641]]}, "definitions": "The barrier for holes is the channel's valence edge less the insulator's, and that for electrons is the insulator's conduction edge less the channel's. By our own rule, the glass's valence edge passes over one filled level for every 20 anions, which in oxides usually puts it 0.2 to 0.7 eV under the highest, and with nitrogen can put it further. Its conduction edge passes over up to as many empty levels that are spread over fewer than ten atoms.", "run_times": ["r²SCAN and HSE06 on the channel's crystal (8 atoms): 8 s on 16 vCPUs (Intel Xeon).", "melt, quench and vibrations of the glass with PET-MAD, 6 runs (99 atoms): 688 to 2,111 s each on 4 vCPUs (AMD EPYC, Intel Xeon).", "r²SCAN relaxation of the glass in the DFT code, 6 runs (99 atoms): 263 to 852 s each on 16 vCPUs (Intel Xeon).", "levels of the glass in the DFT code, once with HSE06 and twice with dielectric-dependent PBE0, 6 runs (99 atoms): 327 to 573 s each on 16 vCPUs (Intel Xeon).", "melt and quench of the insulator on the channel with PET-MAD, 10 runs (275 atoms): 857 to 1,807 s each on 16 vCPUs (AMD EPYC, Intel Xeon).", "r²SCAN relaxation of the stack in the DFT code, 10 runs (371 atoms): 196 to 409 s each on 16 vCPUs (Intel Xeon)."]}